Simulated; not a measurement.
{"formula": "LaSb2", "space_group": "Cmce", "property": "relaxed structure and formation energy", "method": {"name": "r²SCAN+rVV10", "program": "dft", "known_error": "On compounds with a large volume per atom in our tests, it missed measured formation enthalpies by 0.06 eV per atom and volumes by 1.7% on average."}, "notes": ["A learned potential took the relaxation's first steps, and DFT finished it. No distortion of lower symmetry was looked for, except any that an order of spins or orbitals brings, so the crystal may be unstable against one.", "The values with spin–orbit coupling rest on a further run, with no atom moved. All the others leave it out.", "The hull is built from a list of measured and predicted phases of these elements, in the same method. Most of those were relaxed by a learned potential and then loosely by DFT, which in a few left the potential's cell as it was.", "The states at the Fermi level are averaged over about 0.1 eV.", "A label such as Sb1 counts that element's sites, in the structure's order.", "The formation energy is relative to double hcp La and rhombohedral Sb."], "caution": "Some of these results are doubtful; see the notes after them.", "values": {"formation_energy_eV_per_atom": -1.044, "energy_above_hull_meV_per_atom": 0, "cohesive_energy_eV_per_atom": 4.32, "band_gap_eV": 0.0, "states_at_fermi_level_per_eV_per_atom": 0.27, "unenhanced_sommerfeld_coefficient_mJ_per_K2_per_mol_of_atoms": 0.64, "density_g_per_cm3": 6.9, "volume_Å3_per_atom": 30.68, "magnetic_order": "none", "formation_energy_with_spin_orbit_eV_per_atom": -1.049, "band_gap_with_spin_orbit_eV": 0.0, "states_at_fermi_level_with_spin_orbit_per_eV_per_atom": 0.28, "dimensions_of_bonding": 3, "is_polar": false, "nearest_neighbours_Å": {"Sb–Sb": 2.82, "La–Sb": 3.2}, "neighbours": {"La": "9 Sb at 3.20 to 3.53 Å", "Sb1": "4 Sb (2 at 3.10 and 2 at 3.16 Å) and 4 La (2 at 3.39 and 2 at 3.48 Å)", "Sb2": "1 Sb at 2.82 Å and 5 La at 3.20 to 3.53 Å"}, "lowest_mixture_of_other_formulas": [{"formula": "La2Sb5", "space_group": "P2_1/m", "share_of_atoms": 0.778, "formation_energy_eV_per_atom": -0.894, "structure_is_by_analogy": true}, {"formula": "LaSb", "space_group": "Fm-3m", "share_of_atoms": 0.222, "formation_energy_eV_per_atom": -1.52, "structure_is_from": "the Materials Project"}], "energy_above_that_mixture_meV_per_atom": -10}, "measured": ["The measured enthalpy of formation is −0.954 ± 0.022 eV per atom, at 300 K, by direct synthesis calorimetry, taken here to be of the form with space group Cmce (Borzone et al., Journal of the Less-Common Metals, 1979).", "A measured enthalpy of formation is usually for about 298 K, and from the elements in their standard states. It includes zero-point motion and the heat that the compound and its elements take up from 0 K, which a calculated formation energy leaves out.", "Measured: band gap 0 eV (a metal, no gap).", "Measured: formation enthalpy -276 kJ/mol (300 K, direct-reaction isoperibol calorimetry).", "Measured: formation enthalpy -276 kJ/mol, or -0.954 eV/atom (300 K, direct-reaction isoperibol calorimetry)."], "structure": {"cell": {"a": 6.329, "b": 6.208, "c": 18.738}, "sites": [["La", "8f", 0, 0.1348, 0.1099], ["Sb", "8e", 0.25, 0.3699, 0.25], ["Sb", "8f", 0, 0.1297, 0.4383]], "relaxed_in": "r²SCAN+rVV10", "before_relaxation": {"source": "a calculated one from the Materials Project", "space_group": "Cmce", "cell": {"a": 6.368, "b": 6.224, "c": 18.865}, "sites": [["La", "8f", 0, 0.1352, 0.1108], ["Sb", "8e", 0.25, 0.3717, 0.25], ["Sb", "8f", 0, 0.129, 0.4385]]}}, "notes_on_the_results": {"notes": ["Another structure of this formula, one built by analogy with a form of LaAs₂, in space group P2_1/c, is level with the crystal, and has nearly the same volume.", "The relaxed crystal is itself among the listed phases, one from the Materials Project, and the Materials Project or the COD lists a sample in its space group.", "No lower state came from starting with parallel spins.", "It has no gap, as the valence and conduction bands overlap, by at least 0.53 eV.", "With spin–orbit coupling it has no gap, as the valence and conduction bands overlap by at least 0.47 eV. Without it there is none, as they overlap by at least 0.53 eV. The two overlaps come from different k-points, so a change in them needn't all be the coupling's."]}, "run_times": {"relaxation_and_ground_state": ["r²SCAN+rVV10 single point, 2 runs (12 atoms): 16 s (100 k-points, light settings) and 46 s (24 k-points, spin-polarised) on 4 vCPUs (AMD EPYC).", "r²SCAN+rVV10 single point, 3 runs (12 atoms): from 13 s (100 k-points, spin-polarised, light settings) to 22 s (256 k-points) on 16 vCPUs (AMD EPYC), summing to 56 s.", "r²SCAN+rVV10 relaxation, 2 runs (12 atoms): 94 s (256 k-points, 4 steps) and 1.7 min (100 k-points, 6 steps) on 16 vCPUs.", "r²SCAN+rVV10 single point with band energies, 4 runs (12 atoms, 196 k-points): from 14 s (bands at 22 k-points) to 52 s (bands at 400 k-points) on 16 vCPUs (AMD EPYC), summing to 99 s.", "r²SCAN+rVV10 single point with density of states (12 atoms, 50 k-points, 400-point k-mesh for the density of states): 42 s on 16 vCPUs (Intel Xeon).", "r²SCAN+rVV10+SOC single point with density of states (12 atoms, 50 k-points, 400-point k-mesh for the density of states): 3.7 min on 16 vCPUs (AMD EPYC).", "r²SCAN+rVV10+SOC single point with band energies (12 atoms, 50 k-points, bands at 14 k-points): 68 s on 16 vCPUs (AMD EPYC).", "Together these used 3.1 vCPU-hours."]}}